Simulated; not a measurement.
{"formula": "Mg2RhAg", "space_group": "P4/mmm", "property": "plasma frequency and Fermi velocity", "method": {"name": "r²SCAN", "program": "Our DFT code and BoltzTraP2 26.3.1", "known_error": "In our tests on 28 metals, its plasma frequencies missed the measured ones by 13% in the median and were mostly too high, most of all in the magnets Fe and FeSn, at 1.7 and 2.6 times the measured."}, "notes": ["BoltzTraP2 interpolated the bands from 671 irreducible k-points. The sums over the Fermi surface are at 300 K, without spin–orbit coupling. The plasma frequency is Drude's, unscreened. All electrons are taken to have one mean free path λ, which isn't calculated. Correlations that make electrons heavier are left out."], "structure": {"cell": {"a": 3.183, "c": 6.427}, "sites": [["Mg", "2g", 0, 0, 0.2252], ["Rh", "1c", 0.5, 0.5, 0], ["Ag", "1d", 0.5, 0.5, 0.5]], "relaxed_in": "r²SCAN", "starting_structure": "a calculated one from the Open Quantum Materials Database"}, "values": {"plasma_frequency_eV": 6.04, "rms_fermi_velocity_1e5_m_per_s": 8.66, "resistivity_times_mean_free_path_1e-16_ohm_m2": 12.1, "lowest_plasma_frequency_eV": 5.48, "highest_plasma_frequency_eV": 7.02, "resistivity_times_mean_free_path_along_best_axis_1e-16_ohm_m2": 8.86, "resistivity_times_mean_free_path_along_worst_axis_1e-16_ohm_m2": 14.8}, "ground_state": {"method": "r²SCAN", "program": "our DFT code", "energy_above_hull_meV_per_atom": 0, "magnetic_order": "none"}, "notes_on_the_results": {"notes": ["The plasma frequency is 5.48 eV in the ab plane and 7.02 along c, with a root mean square of 6.04. On their own k-mesh, these sums have 0.30 states per eV and atom at the Fermi level.", "The resistivity times λ is 14.8 × 10⁻¹⁶ Ω m² in the ab plane and 8.86 along c, with a harmonic mean of 12.1.", "The remaining notes are on the crystal's structure and ground state.", "An estimate puts this formula's other structure higher. It rests on a stored DFT result in VASP's r²SCAN, shifted by a fit to the scale of our DFT code's r²SCAN. Only the shift depends on a structure that a learned potential relaxed."]}, "run_times": {"this_property": ["Our DFT code, r²SCAN single point with band energies, 5 runs (4 atoms, 648 k-points): from 10 s (bands at 108 k-points) to 14 s (bands at 320 k-points) on 4 vCPUs, summing to 61 s.", "BoltzTraP2, band interpolation and Boltzmann transport, 3 runs (4 atoms, 5 bands): from 12 s (108 irreducible k-points) to 14 s (671 irreducible k-points) on 4 vCPUs (AMD EPYC), summing to 38 s.", "Together these used 6.6 vCPU-minutes."]}}